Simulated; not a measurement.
{"property": "core-level binding energies and their shifts (XPS)", "surface": "bare monoclinic ZrO₂(-111)", "species": "Hf(NMe2)4 (tetrakis(dimethylamido)hafnium), adsorbed whole. Its Hf is bonded to 2 O of the surface; 2 of its N are each bonded to 1 Zr of the surface.", "structure_from": "r²SCAN+rVV10 in our DFT code relaxed it, after a search with a learned potential. It's the lowest structure found in which the adsorbate stays whole, and its reactions, which may lead lower, weren't searched for. In that functional it lies at -3.73 eV from the clean slab and the free adsorbate.", "series": ["Core levels after adsorption of compounds of Hf on bare monoclinic ZrO₂(-111), changing the ligands", "Core levels after adsorption of the compounds M(NMe2)4 on bare monoclinic ZrO₂(-111), changing the central atom M", "Core levels after adsorption of Hf(NMe2)4 on bare oxides, changing the oxide", "Core levels after adsorption of Hf(NMe2)4 on monoclinic ZrO₂(-111), changing how the surface is ended"], "slab": "The slab was cut from the bulk crystal, with 3 trilayers, of which the lowest is held. Its back is bare and relaxed. Here its cell has 72 O, 36 Zr, Hf, 8 C, 4 N and 24 H in all, on 1.33 nm², which makes 0.75 of the added species per nm².", "definition": "A binding energy is the energy that takes one electron out of that atom's core shell, with the other electrons relaxed and the nuclei held, as in the main line of an X-ray photoelectron spectrum (XPS). It counts from the clean face's vacuum level, with the substrate's own lines held where they are on the clean face, as spectra are aligned in practice. A measured spectrum counts from the sample's Fermi level, and so lies several eV lower, so it's the distances between the lines here, the substrate's included, that compare with one. A shift is this line less the other, so that a positive one is a higher binding energy. Its initial-state part is the change in the depth of the shell's Kohn–Sham level without a hole, and its final-state part is the rest, which is negative where the hole is better screened. Satellites, multiplets and vibrations are left out.", "method": "Plane-wave PAW DFT in VASP 6.6.1, in r²SCAN, HSE06 and PBEsol, all on that one structure, with a cutoff of 450 eV, real-space projectors, Gaussian smearing of 0.05 eV, the Γ point, and the Coulomb kernel cut off across the vacuum. The PAW files are O, Zr_sv, Hf_sv_GW, C, N_GW and H. Each energy is the difference of two self-consistent total energies, with and without the hole (ΔSCF). The hole is spherical and has no spin, and the rest of the core is frozen. The runs have no spin. The electron leaves the slab. Our own classical correction turns the thin slab, with a hole in every cell, into a thick solid with one hole. It treats the hole as a charge in a layered dielectric (after Komsa and Pasquarello, Phys. Rev. Lett. 110, 095505, 2013), whose permittivity is the slab's own answer to a field in r²SCAN. With a hole the bands' fillings are held, with few or no empty bands, so VASP's warnings of too few bands and of their order are expected. The energy is minimised until a step gains under 3 meV, or for at most 16 steps (twice, if those still gain over 30), in PBEsol from the ground state's orbitals, and then in each other functional from the last one's. That aims at the state which grows out of the ground state, though where the hole pulls an empty level down, electrons can drift into it. Charges are Bader's, from critic2, and count the hole's own. They're only a rough guide to a shift, since a hole makes its atom's basin swell, and the border between two atoms of one element moves easily. So a species' gain of Bader electrons overstates what the hole draws from the slab, most of all where its atom is bonded to the surface. A bond here is a distance within about 0.4 Å of the sum of two covalent radii.", "scale": "The calculation gives only differences, so each functional is made to match one measured line of each element, which no shift depends on: Hf 4f7/2 at 14.2 eV from the Fermi level in hafnium (as given by the X-Ray Data Booklet), with HSE06 made to match r²SCAN on HfCl4 gas instead; N 1s at 405.52 eV in NH3 gas (as given by Jana and Herbert, 2023); C 1s at 290.84 eV in CH4 gas (as given by Wang and Chong, 2025); Zr 3d5/2 at 178.8 eV from the Fermi level in zirconium (as given by the X-Ray Data Booklet), with HSE06 made to match r²SCAN on ZrCl4 gas instead; O 1s at 539.9 eV in H2O gas (as given by Ozaki et al., 2016). ", "known_errors": "Our lab check was on OH, water and small molecules on oxides, half of them on TiO₂. r²SCAN missed 14 measured shifts between two lines of one element in one sample by 0.30 eV on average, or 11% of their mean size (HSE06 by 0.31 eV and PBEsol by 0.29 eV), and by 1.1 at most, and had the right sign in 14 of the 14 of 0.2 eV or more. It missed 4 distances between lines of unlike elements by 0.34 eV on average, or 0.16% (HSE06 by 0.26 eV and PBEsol by 0.53 eV), and by 0.5 at most. That met our own marks. It had no case like this one, with such a species on this sort of substrate, so these values' errors may be larger. A transition metal's own line in a compound is less sure: r²SCAN missed 6 measured shifts of Ti, Cr, Fe and Co between gases by 0.45 eV on average, or 18% (HSE06 by 0.30 eV). The scale of Hf and Zr is set in a metallic crystal, and carries over to other materials less well. On such scales r²SCAN's binding energies of gases were off from measurements by -0.1 to +0.1 eV for Sn, -1.2 to -0.3 eV for Ti, -1.1 to -0.3 eV for Cr, +0.3 to +0.4 eV for Fe and +0.2 to +0.9 eV for Co (at most 0.3%), and no other element was tested. A distance between such a line and another element's has that error too, and shifts between like compounds should be surer. On the molecules by which we chose the PAW files, r²SCAN's shifts differed on average from those of all-electron PySCF, whose whole core relaxes, by 0.04 eV for Hf (2%; 3 molecules; 0.25 eV in the final-state part alone), 0.04 eV for N (1%; 8 molecules; 0.02 eV in the final-state part alone), 0.05 eV for C (1%; 10 molecules; 0.03 eV in the final-state part alone), 0.05 eV for Zr (2%; 4 molecules; 0.05 eV in the final-state part alone) and 0.03 eV for O (2%; 8 molecules; 0.05 eV in the final-state part alone). In tests on a few insulators and semiconductors, a line moved by 0.03 eV on average and 0.16 at most with the holes twice as far apart, at the same coverage (21 holes, in PBEsol); by 0.03 eV on average and 0.10 at most with a thicker slab (9 holes, in PBEsol); by 0.01 eV on average and 0.08 at most with a finer k-mesh (15 holes, in PBEsol); by 0.03 eV on average and 0.13 at most with a cutoff of 600 eV and exact projectors (9 holes, in r²SCAN). Between our thin slabs of one compound, the distance of the substrate's own lines from each other varies by up to about 0.4 eV (0.7 in SrTiO₃). No shift of a surface species from a free molecule was checked against measurements, and such a one also has the error of the face's vacuum level. The lines are for this coverage, and include the field of the species in the other cells. In three PBEsol tests outside metals, a quarter of the coverage moved a line by 0.14 to 0.37 eV, or 14 to 27% of the species' change to the vacuum level. A line also depends on its structure: bonds 0.02 Å shorter moved one molecule's Hf 4f by 0.22 eV.", "substrate": {"about": "Its own lines are of a hole on one atom near the clean slab's middle, which is only 4 Å under its outermost atoms, moved by their initial-state shifts to the mean of that element's atoms there.", "binding_energy_eV": {"Zr 3d5/2": {"r²SCAN": 186.73, "HSE06": 186.76, "PBEsol": 186.43}, "O 1s": {"r²SCAN": 535.15, "HSE06": 535.18, "PBEsol": 535.34}}, "standard_deviation_of_those_atoms'_levels_in_r²SCAN_eV": {"Zr": 0.09, "O": 0.29}, "electronic_permittivity_in_the_slab's_middle_in_r²SCAN": 4.9, "change_of_the_vacuum_level_from_the_clean_face's_in_r²SCAN_eV": -0.43}, "lines": [{"line": "Hf 4f7/2", "atom": "Hf1", "which_is": "Hf in Hf(NMe2)4, bonded to 4 N, and to 2 O of the surface", "atoms_like_it_with_itself": 1, "bond_lengths_ang": {"N": [2.05, 2.07, 2.22, 2.28], "surface O": [2.18, 2.33]}, "height_over_the_clean_face's_outermost_heavy_atom_ang": 1.6, "binding_energy_eV": {"r²SCAN": 20.44, "HSE06": 20.4, "PBEsol": 20.14}, "shifts": [{"from": "free Hf(NMe2)4's Hf bonded to 4 N", "eV": {"r²SCAN": 0.24, "HSE06": 0.21, "PBEsol": 0.23}, "initial-state_part_in_r²SCAN_eV": 1.18, "final-state_part_in_r²SCAN_eV": -0.94}], "in_r²SCAN": {"bader_charge_without_and_with_the_hole_e": [2.48, 2.52], "species'_gain_of_bader_electrons_with_the_hole": 0.28, "correction_for_the_hole's_images_already_included_eV": 2.71}}, {"line": "N 1s", "atom": "N2", "which_is": "N in Hf(NMe2)4, bonded to 2 C and Hf, and to Zr of the surface", "atoms_like_it_with_itself": 2, "bond_lengths_ang": {"C": [1.46, 1.46], "Hf": [2.22], "surface Zr": [2.31]}, "height_over_the_clean_face's_outermost_heavy_atom_ang": 1.4, "binding_energy_eV": {"r²SCAN": 402.65, "HSE06": 402.73, "PBEsol": 402.83}, "shifts": [{"from": "free Hf(NMe2)4's N bonded to 2 C and Hf", "eV": {"r²SCAN": -0.31, "HSE06": -0.27, "PBEsol": -0.29}, "initial-state_part_in_r²SCAN_eV": 0.79, "final-state_part_in_r²SCAN_eV": -1.1}], "in_r²SCAN": {"bader_charge_without_and_with_the_hole_e": [-1.32, -1.22], "species'_gain_of_bader_electrons_with_the_hole": 0.22, "range_of_the_like_atoms'_initial-state_shifts_from_this_one_eV": [0.0, 0.3], "correction_for_the_hole's_images_already_included_eV": 2.62}}, {"line": "C 1s", "atom": "C3", "which_is": "C in Hf(NMe2)4, bonded to 3 H and N", "atoms_like_it_with_itself": 7, "bond_lengths_ang": {"H": [1.09, 1.1, 1.1], "N": [1.45]}, "height_over_the_clean_face's_outermost_heavy_atom_ang": 4.0, "binding_energy_eV": {"r²SCAN": 290.35, "HSE06": 290.35, "PBEsol": 290.37}, "shifts": [{"from": "free Hf(NMe2)4's C bonded to 3 H and N (the mean of 8 such atoms, at 290.92 eV in r²SCAN, which lie from 290.85 to 290.98)", "eV": {"r²SCAN": -0.57, "HSE06": -0.59, "PBEsol": -0.52}, "initial-state_part_in_r²SCAN_eV": 0.38, "final-state_part_in_r²SCAN_eV": -0.95}], "in_r²SCAN": {"bader_charge_without_and_with_the_hole_e": [0.37, -0.76], "species'_gain_of_bader_electrons_with_the_hole": 0.16, "range_of_the_like_atoms'_initial-state_shifts_from_this_one_eV": [-0.09, 0.14], "correction_for_the_hole's_images_already_included_eV": 2.94}}, {"line": "C 1s", "atom": "C4", "which_is": "C in Hf(NMe2)4, bonded to 3 H and N", "atoms_like_it_with_itself": 1, "bond_lengths_ang": {"H": [1.1, 1.1, 1.11], "N": [1.46]}, "height_over_the_clean_face's_outermost_heavy_atom_ang": 1.3, "binding_energy_eV": {"r²SCAN": 290.67, "HSE06": 290.72, "PBEsol": 290.6}, "shifts": [{"from": "free Hf(NMe2)4's C bonded to 3 H and N (the mean of 8 such atoms, at 290.92 eV in r²SCAN, which lie from 290.85 to 290.98)", "eV": {"r²SCAN": -0.24, "HSE06": -0.22, "PBEsol": -0.29}, "initial-state_part_in_r²SCAN_eV": 1.18, "final-state_part_in_r²SCAN_eV": -1.42}], "in_r²SCAN": {"bader_charge_without_and_with_the_hole_e": [0.32, -0.78], "species'_gain_of_bader_electrons_with_the_hole": 0.16, "correction_for_the_hole's_images_already_included_eV": 2.58}}, {"line": "N 1s", "atom": "N5", "which_is": "N in Hf(NMe2)4, bonded to 2 C and Hf", "atoms_like_it_with_itself": 2, "bond_lengths_ang": {"C": [1.44, 1.45], "Hf": [2.07]}, "height_over_the_clean_face's_outermost_heavy_atom_ang": 2.7, "binding_energy_eV": {"r²SCAN": 402.24, "HSE06": 402.24, "PBEsol": 402.46}, "shifts": [{"from": "free Hf(NMe2)4's N bonded to 2 C and Hf", "eV": {"r²SCAN": -0.72, "HSE06": -0.76, "PBEsol": -0.67}, "initial-state_part_in_r²SCAN_eV": 0.25, "final-state_part_in_r²SCAN_eV": -0.97}], "in_r²SCAN": {"bader_charge_without_and_with_the_hole_e": [-1.29, -1.2], "species'_gain_of_bader_electrons_with_the_hole": 0.18, "range_of_the_like_atoms'_initial-state_shifts_from_this_one_eV": [0.0, 0.23], "correction_for_the_hole's_images_already_included_eV": 2.77}}, {"line": "Zr 3d5/2", "atom": "Zr6", "which_is": "surface Zr bonded to 6 O, and to N of the species", "atoms_like_it_with_itself": 2, "bond_lengths_ang": {"O": [2.07, 2.1, 2.17, 2.18, 2.18, 2.39], "species N": [2.31]}, "height_over_the_clean_face's_outermost_heavy_atom_ang": -0.9, "binding_energy_eV": {"r²SCAN": 186.44, "HSE06": 186.48, "PBEsol": 186.14}, "shifts": [{"from": "the substrate's own line", "eV": {"r²SCAN": -0.29, "HSE06": -0.28, "PBEsol": -0.29}, "initial-state_part_in_r²SCAN_eV": -0.25, "final-state_part_in_r²SCAN_eV": -0.04}], "in_r²SCAN": {"bader_charge_without_and_with_the_hole_e": [2.62, 2.64], "range_of_the_like_atoms'_initial-state_shifts_from_this_one_eV": [0.0, 0.15], "correction_for_the_hole's_images_already_included_eV": 2.42}}, {"line": "O 1s", "atom": "O7", "which_is": "surface O bonded to 3 Zr, and to Hf of the species", "atoms_like_it_with_itself": 1, "bond_lengths_ang": {"Zr": [2.18, 2.34, 2.39], "species Hf": [2.33]}, "height_over_the_clean_face's_outermost_heavy_atom_ang": -0.4, "binding_energy_eV": {"r²SCAN": 535.01, "HSE06": 535.02, "PBEsol": 535.17}, "shifts": [{"from": "the substrate's own line", "eV": {"r²SCAN": -0.14, "HSE06": -0.16, "PBEsol": -0.17}, "initial-state_part_in_r²SCAN_eV": -0.09, "final-state_part_in_r²SCAN_eV": -0.05}], "in_r²SCAN": {"bader_charge_without_and_with_the_hole_e": [-1.38, -0.85], "correction_for_the_hole's_images_already_included_eV": 2.45}}, {"line": "O 1s", "atom": "O8", "which_is": "surface O bonded to 2 Zr, and to Hf of the species", "atoms_like_it_with_itself": 1, "bond_lengths_ang": {"Zr": [2.07, 2.18], "species Hf": [2.18]}, "height_over_the_clean_face's_outermost_heavy_atom_ang": 0.1, "binding_energy_eV": {"r²SCAN": 534.57, "HSE06": 534.55, "PBEsol": 534.77}, "shifts": [{"from": "the substrate's own line", "eV": {"r²SCAN": -0.57, "HSE06": -0.63, "PBEsol": -0.57}, "initial-state_part_in_r²SCAN_eV": -0.62, "final-state_part_in_r²SCAN_eV": 0.05}], "in_r²SCAN": {"bader_charge_without_and_with_the_hole_e": [-1.31, -0.81], "correction_for_the_hole's_images_already_included_eV": 2.47}}], "agreement_of_the_functionals": {"shifts_whose_sign_they_agree_on": 8, "shifts_whose_sign_they_disagree_on": 0, "their_mean_span": "0.05 eV, or 13% of the shifts' mean size"}, "clean_face's_top_atoms'_binding_energies_in_r²SCAN_eV": ["O bonded to 2 Zr, 0.0 Å deep: 534.21", "Zr bonded to 6 O, 1.4 Å deep: 186.75", "O bonded to 3 Zr, 0.4 Å deep: 534.88", "Zr bonded to 7 O, 1.4 Å deep: 186.50", "O bonded to 4 Zr, 2.1 Å deep: 535.05", "O bonded to 3 Zr, 0.9 Å deep: 534.73", "O bonded to 3 Zr, 2.5 Å deep: 534.99"], "structure": {"about": "In Å, with z along the outward normal. The atoms with lines are numbered, and the rest of the species and the slab's nearest atoms follow.", "cell_ang": [[11.97, 0.0, 0.0], [-4.981, 11.115, 0.0], [0.0, 0.0, 25.0]], "atoms": ["Hf1 0.00 0.00 0.00", "N2 -0.53 2.15 -0.21", "C3 -1.94 0.08 2.42", "C4 1.68 -2.54 -0.36", "N5 -1.74 -0.38 1.06", "Zr6 -0.11 2.02 -2.47", "O7 -1.25 -0.02 -1.97", "O8 1.37 0.73 -1.53", "C 1.30 -0.69 2.74", "N 1.42 0.02 1.47", "C 2.75 0.59 1.35", "H 2.09 -1.45 2.84", "H 1.41 -0.01 3.60", "H 0.34 -1.19 2.82", "H 2.94 1.34 2.14", "H 2.88 1.07 0.38", "H 3.53 -0.19 1.45", "N 0.27 -2.21 -0.51", "C -0.45 -3.14 0.37", "H 1.90 -3.56 -0.73", "H 2.34 -1.79 -0.83", "H 1.98 -2.57 0.70", "H -1.53 -3.02 0.30", "H -0.15 -3.01 1.42", "H -0.20 -4.18 0.10", "C -2.98 -0.92 0.55", "H -1.07 0.64 2.79", "H -2.11 -0.76 3.12", "H -2.81 0.74 2.50", "H -2.86 -1.37 -0.44", "H -3.39 -1.70 1.20", "H -3.76 -0.14 0.47", "C 0.40 3.07 0.45", "C -1.89 2.52 0.16", "H 1.43 2.84 0.20", "H 0.20 4.12 0.15", "H 0.29 3.03 1.54", "H -2.63 1.90 -0.36", "H -2.07 2.38 1.23", "H -2.11 3.57 -0.08", "Zr 2.56 0.12 -3.11", "O 1.28 3.54 -2.49", "O 0.93 1.14 -4.07", "O -1.90 1.93 -3.70", "Zr -3.14 0.37 -2.99", "O -1.19 3.89 -2.21", "Zr -0.63 -2.16 -2.68", "O 1.33 -1.53 -3.05", "Zr 2.50 -3.32 -3.10", "O 0.56 -3.93 -2.76", "O -1.89 -3.73 -2.08", "O -2.67 -1.62 -3.49", "O -4.84 -2.74 -1.62", "O -4.15 4.71 -1.64", "O 4.41 -3.73 -2.19", "O -4.28 2.18 -2.75", "Zr -5.71 5.55 -2.54", "O 4.43 0.07 -2.06", "Zr -3.10 3.87 -3.09", "Zr 0.02 5.40 -2.83", "O -5.07 -0.15 -2.51", "O 3.75 -1.73 -3.77", "O 3.60 2.06 -3.56", "Zr -3.73 -3.56 -3.06"]}, "run_times": ["the ground state of a slab in VASP, in PBEsol and then r²SCAN and then HSE06, with its answer to a field (145 atoms): 3,091 s on 16 vCPUs (AMD EPYC).", "a core hole of a slab in VASP, in PBEsol and then r²SCAN and then HSE06, 8 runs (145 atoms): 2,368 to 3,083 s each on 16 vCPUs (AMD EPYC, Intel Xeon)."]}